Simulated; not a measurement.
{"formula": "Y5Ga3", "space_group": "C2/m", "property": "barrier to an atom's migration", "of": {"atom": "Y", "mechanism": "interstitial", "path": "the easiest"}, "method": {"name": "a search for hops in the learned potential PET-OMat, which gave no path to be calculated in r²SCAN", "program": "UPET 0.3.1 and ASE 3.30", "known_error": "For self-interstitials in our tests, plain r²SCAN was within 0.06 eV of the measured barrier in four pure metals, and 0.8 eV above it in platinum."}, "notes": ["Within one search, any second potential only recalculates the energies, with no atom moved, and its figures aren't given here."], "caution": "The crystal's structure or ground state is in some doubt; see the notes after the results.", "structure": {"cell": {"a": 8.623, "b": 14.749, "c": 6.603, "beta": 91.55}, "sites": [["Y", "4g", 0, 0.1445, 0], ["Y", "4h", 0, 0.1866, 0.5], ["Y", "4i", 0.2691, 0, 0.2824], ["Y", "8j", 0.1288, 0.3787, 0.228], ["Ga", "4i", 0.0886, 0, 0.6834], ["Ga", "8j", 0.1991, 0.2981, 0.7918]], "relaxed_in": "r²SCAN", "starting_structure": "a calculated one from the Materials Cloud three-dimensional crystals database, as copied in the data set Massive Atomic Diversity"}, "values": {"barrier_eV": null}, "ground_state": {"method": "r²SCAN", "program": "dft", "energy_above_hull_meV_per_atom": 16, "magnetic_order": "ferromagnetic", "kind_of_order_is_decided_in_this_method": false}, "notes_on_the_results": {"notes": ["No barrier is given, since in the learned potential PET-OMat the atoms round the interstitial rearrange too far for it to be followed from site to site, which can be a sign that the crystal itself is unstable. That rests on structures that the potential relaxed and DFT didn't.", "The remaining notes are on the crystal's structure and ground state.", "Another structure of this formula, a measured one (COD 1528255) in space group P4/ncc, lies 6 meV per atom below the crystal.", "The magnetic order is undecided, since a rougher run with opposed spins, which are slight within the atomic spheres, ended near or below parallel spins and wasn't followed up. DFT often gives a metal weak moments that the real one lacks, so this one's may not be real."]}, "run_times": {"this_property": ["The learned potential PET-OMat, relaxations and nudged elastic bands for an interstitial's hops, unfinished (49 atoms): 46 s on 16 vCPUs (AMD EPYC)."]}}